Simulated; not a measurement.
{"formula": "RbCuC2", "space_group": "P4_2/mmc", "property": "Seebeck coefficient against doping and temperature", "of": {"carriers": "electrons"}, "method": {"name": "Boltzmann equation at a constant relaxation time, on r²SCAN's bands with spin–orbit coupling", "program": "The DFT code and BoltzTraP2 26.3.1", "known_error": "In our only tests with gaps over 1 eV in r²SCAN, on three oxides and TiCoSb, whose gaps reach 2.2 eV, it fell short of all 14 measured coefficients, typically by a third. Our checks add no k-points between the lines that a note describes, so a value can occasionally be off by several times what they show, above all where many bands cross near an edge, as in a supercell."}, "notes": ["Each mass is that of one parabolic band with as many electrons and the same conductivity or Seebeck coefficient.", "The values without an axis are for grains of all orientations side by side.", "While one sign of carrier conducts, the coefficient depends on how the relaxation time changes with energy, and not on its length. The second set of values has scattering in proportion to the density of states, which in doped crystals missed measurements by more, nearly always falling short, and sometimes had the wrong sign.", "Doping only moves the Fermi level in the static crystal's bands, which is crude at 10²¹ per cm³. Phonon drag and polarons are left out, and whether the crystal can be so doped or so heated isn't calculated.", "The remaining notes are on the crystal's structure and ground state.", "In an intermetallic compound, boride, carbide or silicide of a transition metal, the gap in r²SCAN can be too wide as well as too narrow."], "structure": {"cell": {"a": 4.892, "c": 8.334}, "sites": [["Rb", "2e", 0, 0, 0.25], ["Cu", "2b", 0.5, 0.5, 0], ["C", "4k", 0.1274, 0.5, 0.5]], "relaxed_in": "r²SCAN", "starting_structure": "a measured one from the Crystallography Open Database"}, "values": {"net_doping_per_cm3": [1e+18, 1e+19, 1e+20, 1e+21], "seebeck_coefficient_microvolt_per_K": {"300 K": [-392, -205, -110, -44], "600 K": [-549, -358, -208, -81], "900 K": [-646, -450, -269, -110]}, "seebeck_coefficient_with_scattering_by_density_of_states_microvolt_per_K": {"300 K": [-336, -150, 1, -37], "600 K": [-432, -238, -74, -60], "900 K": [-512, -316, -142, -75]}, "seebeck_coefficient_by_axis_microvolt_per_K": {"a": {"300 K": [-396, -211, -130, -44], "600 K": [-570, -379, -225, -81], "900 K": [-662, -466, -281, -110]}, "c": {"300 K": [-383, -193, -46, null], "600 K": [-484, -290, -127, -77], "900 K": [-570, -375, -200, -107]}}, "conductivity_over_relaxation_time_1e18_per_ohm_m_s": {"300 K": [0.062, 0.61, 5.0, 42], "600 K": [0.052, 0.52, 4.7, 41], "900 K": [0.047, 0.46, 4.5, 40]}, "conductivity_over_relaxation_time_by_axis_1e18_per_ohm_m_s": {"a": {"300 K": [0.063, 0.62, 5.8, 58], "600 K": [0.059, 0.59, 5.8, 57], "900 K": [0.058, 0.58, 5.7, 55]}, "c": {"300 K": [0.06, 0.58, 3.5, 10], "600 K": [0.039, 0.37, 2.5, 11], "900 K": [0.024, 0.24, 1.9, 11]}}, "fermi_level_above_the_conduction_band_bottom_eV": {"300 K": [-0.05, 0.02, 0.14, 0.33], "600 K": [-0.17, -0.05, 0.1, 0.33], "900 K": [-0.34, -0.16, 0.04, 0.31]}, "conductivity_mass_in_electron_masses": {"300 K": [0.46, 0.46, 0.56, 0.68], "600 K": [0.54, 0.54, 0.6, 0.68], "900 K": [0.6, 0.61, 0.63, 0.7]}, "seebeck_mass_in_electron_masses": {"300 K": [0.45, 0.47, 0.87, 1.5], "600 K": [0.77, 0.81, 1.1, 1.4], "900 K": [1.1, 1.1, 1.2, 1.3]}, "highest_power_factor_over_relaxation_time_1e10_W_per_m_K2_s": {"300 K": 13, "600 K": 32, "900 K": 53}, "doping_at_that_power_factor_per_cm3": {"300 K": 4e+20, "600 K": 5e+20, "900 K": 6e+20}, "seebeck_coefficient_at_that_power_factor_microvolt_per_K": {"300 K": -91, "600 K": -126, "900 K": -145}, "with_a_coefficient_of_at_least_100_microvolt_per_K": {"highest_power_factor_over_relaxation_time_1e10_W_per_m_K2_s": {"300 K": 12}, "doping_at_that_power_factor_per_cm3": {"300 K": 3e+20}, "seebeck_coefficient_at_that_power_factor_microvolt_per_K": {"300 K": -101}}, "gap_of_these_bands_eV": 1.98}, "ground_state": {"method": "r²SCAN", "program": "dft", "energy_above_hull_meV_per_atom": 264, "magnetic_order": "none"}, "notes_on_the_results": {"notes": ["The bands have a gap of 1.98 eV, against a gap of 2.02 eV without spin–orbit coupling.", "Within 0.3 eV of their bottom, the conduction bands have minima at M (one valley), at M (one valley, 0.17 eV higher) and at M (one valley, 0.19 eV higher). Valleys with a barrier of under 15 meV between them count as one. Where two bands cross, the interpolation can make the crossing look like a valley.", "The sums count the calculated bands' states within 1.2 eV of the band edges, with BoltzTraP2's limit on the Fermi function's argument (fd._FD_XMAX) set to 60. For the second set, our script finds the mean squared velocity at each energy in bins of 0.005 meV, on up to eight randomly shifted k-meshes.", "BoltzTraP2 interpolated the bands from 368 k-points that symmetry leaves distinct, and misses further points near the edges by about 1 meV. The crystal's lattice planes lie up to 8.3 Å apart, so each k-point near a band edge was put on a line of 12 across the zone, at right angles to those planes. As a check, the sums were repeated with lines of half as many, and with a Fourier series that is smoother from one line to the next, each time with other random shifts. That changes the given tables of Seebeck coefficients and conductivities by 4% or less, with a coefficient's size taken as at least 86 μV/K and at most 500. Any that it changes by over 5%, or doesn't give, is null, as is an axis's coefficient wherever its conductivity is. So is any mass or power factor that rests on one, or itself changes by over 10%, or whose best doping isn't settled.", "The highest power factor is sought among the dopings of 10¹⁷ to 10²¹ per cm³ that give the coefficient the carriers' own sign, and leave the Fermi level within 0.5 eV of the gap. At 300 K its coefficient is under 100 μV/K in size, so the carriers' own conduction of heat would leave a poor thermoelectric."]}, "run_times": {"this_property": ["r²SCAN+SOC single point with band energies, 3 runs (8 atoms, 75 k-points): from 9 s (bands at 30 k-points) to 22 s (bands at 81 k-points) on 16 vCPUs (Intel Xeon), summing to 50 s.", "r²SCAN+SOC single point with band energies (8 atoms, 75 k-points, bands at 132 k-points): 70 s on 4 vCPUs (Intel Xeon).", "BoltzTraP2, band interpolation and Boltzmann transport, 3 runs (8 atoms, 12 bands): from 15 s to 18 s (both of those: 368 irreducible k-points) on 4 vCPUs (AMD EPYC), summing to 50 s.", "BoltzTraP2, band interpolation and search for valleys (8 atoms, 12 bands, 242 irreducible k-points): 3 s on 4 vCPUs (AMD EPYC).", "Together these used 22 vCPU-minutes."]}}